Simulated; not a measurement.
{"formula": "Ra5Al5Pb", "space_group": "P-6m2", "property": "orbital make-up of the electronic states", "method": {"name": "r²SCAN, with Löwdin's projections of the states", "program": "our DFT code", "known_error": "In our tests on 61 crystals, our DFT code and VASP agreed within 0.05 eV on a centre and 1 point on a share nine times in ten, but another choice of orbitals often changes a share by 10 to 60% of itself, and typically moves a centre by 0.1 eV, or by 0.3 for an early metal's d and 0.7 for a metal's p."}, "notes": ["Our DFT code projects the states on free atoms' orbitals, made orthogonal by Löwdin's method, and our own script averages over energy, so counts and shares are approximate.", "A shell's centre is the mean energy of the middle 80% of its filled states, over all its element's atoms, and its marks are the means around their 10% and 90% points. Its count includes its share of the bonds, so a formally empty shell has one too.", "Energies are from the Fermi level, and states are counted down to −17 eV. A shell may have gaps between its marks, so its centre is a mean and needn't be a level. Weight in a distant band can pull a mark far out, and the centre too.", "Densities of states are of both spins, and are converged to about 5%, except beside narrow peaks and in dips. Those at the Fermi level are averaged over about 0.1 eV, so beside a steep edge they take in its tail.", "The rest of the states lies in shells that aren't named, such as most elements' outer s, or in no orbital, as between the atoms. Most metals' empty p shells aren't projected on, so their neighbours' counts and shares take in part of that weight.", "The empty d shell of Ra is projected on for the shares, and not for the counts.", "The d shell of Ra is wide enough to take in part of the neighbours' states, so its weight at the Fermi level can be too high.", "These states are calculated without spin–orbit coupling, which would split Pb 6p.", "The remaining notes are on the crystal's structure and ground state.", "Nearly all the compounds of Ra from which the hull is built are copies of like elements' compounds, so a missing competing phase is likelier than usual."], "structure": {"cell": {"a": 6.444, "c": 11.131}, "sites": [["Ra", "1a", 0, 0, 0], ["Ra", "2h", "1/3", "2/3", 0.3309], ["Ra", "2i", "2/3", "1/3", 0.2025], ["Al", "2g", 0, 0, 0.3574], ["Al", "3k", 0.8044, 0.1956, 0.5], ["Pb", "1c", "1/3", "2/3", 0]], "relaxed_in": "r²SCAN", "starting_structure": "a calculated one, made by putting other elements into a structure from the Materials Project or the Crystallography Open Database, with its cell estimated from like compounds, by learned potentials and a fit to DFT's volumes"}, "values": {"filled_shells": {"Al 3p": {"electrons_per_atom": 2.7, "centre_eV": -2.37, "lower_mark_eV": -6.8, "upper_mark_eV": -0.6}, "Pb 6s": {"electrons_per_atom": 1.8, "centre_eV": -7.99, "lower_mark_eV": -8.2, "upper_mark_eV": -7.9}, "Pb 6p": {"electrons_per_atom": 4.2, "centre_eV": -1.18, "lower_mark_eV": -2.4, "upper_mark_eV": -0.7}}, "states_at_the_fermi_level_per_eV_per_atom": 0.37, "mean_states_per_eV_per_atom_in_ranges_from_the_fermi_level": {"−1.5 to 0 eV": 0.67, "−0.3 to 0 eV": 0.37, "0 to 0.3 eV": 0.33, "0 to 1.5 eV": 0.68}, "shares_at_the_fermi_level_percent": {"Ra 6d": 48, "Al 3p": 37, "Pb 6p": 6, "the rest": 9}, "states_at_the_fermi_level_per_eV_per_atom_of_its_element": {"Ra 6d": 0.39, "Al 3p": 0.3, "Pb 6s": 0.013, "Pb 6p": 0.23}}, "ground_state": {"method": "r²SCAN", "program": "our DFT code", "energy_above_hull_meV_per_atom": 0, "magnetic_order": "none"}, "notes_on_the_results": {"notes": ["Within 1.5 eV of the Fermi level the density of states, per eV and atom and averaged over about 0.1 eV, is highest (1.27) at −1.00 eV. It stays above half of that from −1.73 to −0.73 eV, which reaches beyond those 1.5 eV. Within 1.5 eV of the Fermi level it is lowest (0.19) at +0.30 eV."]}, "run_times": {"this_property": ["Our DFT code, r²SCAN single point with density of states, 2 runs (11 atoms, 196 k-points, 864-point k-mesh for the density of states): 56 to 80 s each on 16 vCPUs (Intel Xeon).", "Of these, the runs added for the analysis of the shells (methods run: r²SCAN) used 15 vCPU-minutes.", "Of these, the runs added for the analysis of the Fermi level (methods run: r²SCAN) used 21 vCPU-minutes.", "A calculation may also rest on runs that weren't added for it."]}}